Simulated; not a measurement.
{"formula": "Li3Pd2Ga3", "space_group": "R3m", "property": "relaxed structure and formation energy", "method": {"name": "r²SCAN", "program": "dft", "known_error": "On alloys and other crystals with few anions or none in our tests, it missed measured formation enthalpies by 0.05 eV per atom and volumes by 1.5% on average. Its competing phases and elements may have used any of our builds. Put on one zero, their energies agreed within 0.13 meV per atom in nine of ten, but about one magnetic run in fifty ended in another state."}, "notes": ["A learned potential took the relaxation's first steps, and DFT finished it. No distortion of lower symmetry was looked for, except any that an order of spins or orbitals brings, so the crystal may be unstable against one.", "The hull is built from a list of measured and predicted phases of these elements, in the same method. Most of those were relaxed by a learned potential and then loosely by DFT, which in a few left the potential's cell as it was.", "In our tests the cohesive energies of 22 transition metals missed by 0.4 eV per atom on average, and a compound carries its elements' errors in proportion.", "The states at the Fermi level are averaged over about 0.1 eV.", "A label such as Li1 counts that element's sites, in the structure's order.", "The formation energy is relative to bcc Li, fcc Pd (ferromagnetic in r²SCAN, unlike the real metal; the moments lower that metal by about 10 meV per Pd atom) and α-Ga.", "Our list of phases has no other structure of this formula, so none was compared."], "values": {"formation_energy_eV_per_atom": -0.564, "energy_above_hull_meV_per_atom": 7, "cohesive_energy_eV_per_atom": 3.25, "band_gap_eV": 0.0, "states_at_fermi_level_per_eV_per_atom": 0.3, "unenhanced_sommerfeld_coefficient_mJ_per_K2_per_mol_of_atoms": 0.7, "density_g_per_cm3": 6.55, "volume_Å3_per_atom": 14.02, "magnetic_order": "none", "dimensions_of_bonding": 3, "is_polar": true, "nearest_neighbours_Å": {"Li–Ga": 2.55, "Pd–Ga": 2.59, "Li–Li": 2.62}, "neighbours": {"Li1": "7 Ga (3 at 2.64, 3 at 2.66 and 1 at 2.69 Å), 1 Li at 2.66 Å and 6 Pd at 3.00 Å", "Li2": "4 Li (3 at 2.62 and 1 at 2.66 Å), 4 Pd at 2.67 Å and 6 Ga (3 at 2.98 and 3 at 3.02 Å)", "Li3": "5 Ga (1 at 2.55, 1 at 2.59 and 3 at 2.61 Å), 3 Li at 2.62 Å and 6 Pd at 3.08 Å", "Pd1": "7 Ga (3 at 2.60, 1 at 2.63 and 3 at 2.68 Å) and 7 Li (1 at 2.67, 3 at 3.00 and 3 at 3.08 Å)", "Pd2": "5 Ga (4 at 2.59 and 1 at 2.63 Å) and 9 Li (3 at 2.67, 3 at 3.00 and 3 at 3.08 Å)", "Ga1": "7 Li (1 at 2.55, 3 at 2.66 and 3 at 3.02 Å) and 4 Pd (3 at 2.59 and 1 at 2.63 Å)", "Ga2": "4 Pd (1 at 2.59 and 3 at 2.60 Å), 4 Li (1 at 2.59 and 3 at 2.64 Å) and 6 Ga (3 at 3.06 and 3 at 3.10 Å)", "Ga3": "7 Li (3 at 2.61, 1 at 2.69 and 3 at 2.98 Å), 4 Pd (1 at 2.63 and 3 at 2.68 Å) and 3 Ga at 3.06 Å"}, "lowest_mixture_of_other_formulas": [{"formula": "Li2PdGa2", "space_group": "R-3m", "share_of_atoms": 0.625, "formation_energy_eV_per_atom": -0.541, "structure_is_by_analogy": true}, {"formula": "LiPdGa", "space_group": "P-3m1", "share_of_atoms": 0.375, "formation_energy_eV_per_atom": -0.622, "structure_is_by_analogy": true}], "energy_above_that_mixture_meV_per_atom": 7}, "structure": {"cell": {"a": 4.3, "c": 21.022}, "sites": [["Li", "3a", 0, 0, 0], ["Li", "3a", 0, 0, 0.1268], ["Li", "3a", 0, 0, 0.5002], ["Pd", "3a", 0, 0, 0.2536], ["Pd", "3a", 0, 0, 0.7467], ["Ga", "3a", 0, 0, 0.3787], ["Ga", "3a", 0, 0, 0.6235], ["Ga", "3a", 0, 0, 0.8719]], "relaxed_in": "r²SCAN", "before_relaxation": {"source": "a calculated one from the Alexandria database", "space_group": "R3m", "cell": {"a": 4.336, "c": 21.298}, "sites": [["Li", "3a", 0, 0, 0], ["Li", "3a", 0, 0, 0.127], ["Li", "3a", 0, 0, 0.5006], ["Pd", "3a", 0, 0, 0.2533], ["Pd", "3a", 0, 0, 0.7477], ["Ga", "3a", 0, 0, 0.3785], ["Ga", "3a", 0, 0, 0.6247], ["Ga", "3a", 0, 0, 0.8715]]}}, "notes_on_the_results": {"notes": ["The relaxed crystal is itself among the listed phases, one from Alexandria.", "No moments survive from a start with parallel spins."]}, "run_times": {"relaxation_and_ground_state": ["The learned potential PET-MAD, first guess at the structure, which DFT may not use (8 atoms): 14 s on 4 vCPUs (Intel Xeon).", "r²SCAN single point, 4 runs (8 atoms): from 6 s (108 k-points, spin-polarised) to 30 s (864 k-points) on 4 vCPUs (Intel Xeon), summing to 60 s.", "r²SCAN relaxation, 2 runs (8 atoms, 4 steps): 12 s (392 k-points) and 30 s (864 k-points) on 4 vCPUs (Intel Xeon 6975P-C).", "r²SCAN single point with band energies (8 atoms, 500 k-points, bands at 213 k-points): 11 s on 4 vCPUs (AMD EPYC 9R45).", "Together these used 8.5 vCPU-minutes."]}}